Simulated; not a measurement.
{"formula": "InAlSn", "space_group": "F-43m", "property": "plasma frequency and Fermi velocity", "method": {"name": "r²SCAN", "program": "The DFT code and BoltzTraP2 26.3.1", "known_error": "In our tests on 28 metals, its plasma frequencies missed the measured ones by 13% in the median and were mostly too high, most of all in the magnets Fe and FeSn, at 1.7 and 2.6 times the measured."}, "notes": ["BoltzTraP2 interpolated the bands from 10660 irreducible k-points. The sums over the Fermi surface are at 300 K, without spin–orbit coupling. The plasma frequency is Drude's, unscreened. All electrons are taken to have one mean free path λ, which isn't calculated. Correlations that make electrons heavier are left out.", "The remaining notes are on the crystal's structure and ground state.", "r²SCAN puts grey tin, the reference for Sn, about 0.1 eV per atom too far below white tin, the metal (against the real difference in Mehl et al., arXiv:2010.07168). So a metal's formation energy can be about 0.1 eV too high for each Sn atom, as our fit to measured intermetallics also finds, with a wide scatter. That changes its energy above the hull only where elemental Sn is a competing phase."], "structure": {"cell": {"a": 6.775}, "sites": [["In", "4a", 0, 0, 0], ["Al", "4c", 0.25, 0.25, 0.25], ["Sn", "4b", 0.5, 0.5, 0.5]], "relaxed_in": "r²SCAN", "starting_structure": "a calculated one from the Alexandria database"}, "values": {"plasma_frequency_eV": 3.81, "rms_fermi_velocity_1e5_m_per_s": 7.27, "resistivity_times_mean_free_path_1e-16_ohm_m2": 30.0}, "ground_state": {"method": "r²SCAN", "program": "dft", "energy_above_hull_meV_per_atom": 125, "magnetic_order": "none"}, "notes_on_the_results": {"notes": ["On their own k-mesh, these sums have 0.27 states per eV and atom at the Fermi level."]}, "run_times": {"this_property": ["r²SCAN single point with band energies, 10 runs (3 atoms, 8×8×8 k-mesh): from 6 s (bands at 45 k-points) to 23 s (bands at 320 k-points) on 4 vCPUs (Intel Xeon), summing to 2.4 min.", "r²SCAN single point with band energies, 5 runs (3 atoms, 8×8×8 k-mesh): from 10 s (bands at 1,440 k-points) to 19 s (bands at 3,553 k-points) on 16 vCPUs, summing to 72 s.", "BoltzTraP2, band interpolation and Boltzmann transport, 5 runs (3 atoms, 3 bands): from 6 s (220 irreducible k-points) to 37 s (1,440 irreducible k-points) on 4 vCPUs (AMD EPYC), summing to 74 s.", "BoltzTraP2, band interpolation and Boltzmann transport, 2 runs (3 atoms, 3 bands): 3.0 min (3,864 irreducible k-points) and 21 min (10,660 irreducible k-points) on 32 vCPUs.", "Together these used 13 vCPU-hours."]}}